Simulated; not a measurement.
{"formula": "BiSbTe3", "space_group": "P2/m", "property": "point defect", "of": {"defect": "interstitial Te"}, "method": {"name": "r²SCAN+rVV10 supercell at one k-point, searched from several starting structures in PBEsol, corrected for its size, and set against HSE06's band edges, with the energies of the states that are stable or nearly so from a larger supercell of 100 atoms", "program": "VASP 6.6.1, with our DFT code for the band edges and the permittivity, and pydefect 0.10.1 for the correction", "known_error": "This sort of defect wasn't checked systematically, but donors' levels deeper than 0.1 eV were 0.4 eV from measured ones on average, and anion vacancies' 0.6 eV; formation energies were 0.5 eV off for Schottky and Frenkel pairs, nearly all in halides, and a like calculation of neutral oxygen vacancies was 0.8 eV off; those tests had no larger supercell."}, "notes": ["The remaining notes are on the crystal's structure and ground state.", "The ground state's two gaps alone don't show whether spin–orbit coupling has inverted the bands.", "Without spin–orbit coupling, the gap in r²SCAN+rVV10 of a compound of Pb, Bi or Po can be far wider than the real one, as it is in PbTe and Bi₂Te₃.", "With spin–orbit coupling a gap in r²SCAN+rVV10 is usually too narrow, unless the bands are inverted, so it needn't be nearer the real one than the gap without."], "caution": "Some of these results are doubtful; see the notes after them.", "values": {"host_band_gap_eV": 0.63, "stable_charges": [4, 0], "transition_levels": [{"charges": "+4/0", "above_valence_band_eV": 0.09, "below_conduction_band_eV": 0.55}], "formation_energy_with_fermi_level_at_valence_band_top_eV": {"+4": 1.47, "+3": 1.72, "+2": 2.16, "+1": 1.95, "0": 1.8, "-1": 2.75, "-2": 3.25}, "formation_energy_with_fermi_level_in_mid_gap_eV": 1.8, "growth_for_these_energies": {"favours_the_defect": "most", "chemical_potentials_from_elements_at_0_K_eV": {"Te": 0.0}, "in_equilibrium_with": ["elemental Te"]}, "opposite_growth": {"chemical_potentials_from_elements_at_0_K_eV": {"Te": -0.22}, "in_equilibrium_with": ["elemental Sb", "solid Bi₂Te₃ from the Materials Project"], "adds_to_formation_energy_eV": 0.22}, "capture_of_a_carrier": {"charge_before": 4, "captures": "electron", "zero_phonon_line_eV": 0.38, "relaxation_energy_eV": 0.07, "mean_phonon_energy_meV": null, "huang_rhys_factor": null, "classical_barrier_to_nonradiative_capture_eV": null, "emission_peak_if_radiative_eV": 0.31, "emission_width_at_300_K_eV": 0.14}}, "structure": {"cell": {"a": 7.521, "b": 4.338, "c": 10.715, "beta": 103.49}, "sites": [["Bi", "2m", 0.3964, 0, 0.1946], ["Sb", "2n", 0.1015, 0.5, 0.8087], ["Te", "1a", 0, 0, 0], ["Te", "1e", 0.5, 0.5, 0], ["Te", "2m", 0.207, 0, 0.6467], ["Te", "2n", 0.2762, 0.5, 0.3593]], "relaxed_in": "r²SCAN+rVV10", "starting_structure": "an ordered model of a disordered alloy, made by putting other elements into a structure from the Materials Project or the Crystallography Open Database and relaxing it with the learned potential PET-OMat"}, "ground_state": {"method": "r²SCAN+rVV10", "program": "our DFT code", "energy_above_hull_meV_per_atom": 0, "magnetic_order": "none"}, "notes_on_the_results": {"notes": ["Charges from +4 to −2 were calculated, in a supercell of 50 atoms whose images lie 11.5 Å apart. There, at one mean-value k-point, away from Γ, VASP relaxed 53 defect structures with PBEsol, and then, with r²SCAN+rVV10, the best at each charge that the defect held. A relaxation stops, often at its first step in the second functional, once it is predicted to gain under 4 meV more in the first or 8 meV in the second, and that gain is counted. One that runs out of steps may have up to 50 meV left. The size correction (after Kumagai and Oba) uses a static permittivity of 23 to 154 by axis, from our DFT code's perturbation theory with r²SCAN. That functional gives this crystal a direct gap of only 0.49 eV, so the permittivity is a rough one, from a coarse k-mesh that avoids the points of high symmetry.", "Aligned by the mean electrostatic potential, HSE06's valence-band top lies 0.14 eV below r²SCAN+rVV10's, and its conduction-band bottom 0.04 eV above r²SCAN+rVV10's, whose gap is 0.46 eV with the supercell's settings. These values leave out spin–orbit coupling, which narrows the ground state's gap by 0.37 eV. Unless it is said below, a deep level stays put while those edges move, so its depth changes by that edge's shift.", "With r²SCAN+rVV10, VASP also relaxed the states that are stable or nearly so in a larger supercell, of 100 atoms whose images lie 15.1 Å apart, and corrected them likewise. That changed their energies by +0.29 eV at +4, +0.19 eV at +3, +0.48 eV at +2, +0.14 eV at +1, +0.09 eV at 0 and +0.15 eV at −2. The results include those changes, while the structures, the relaxation that follows a capture and any other state's energy are the first cell's. Counting from the valence-band top, the first cell alone gave (+4/0) at 0.14 eV.", "The level (+4/0) takes more than one electron at once (negative U), and there the charge +3 lies 0.17 eV higher, +2 lies 0.53 eV higher and +1 lies 0.23 eV higher. No negative state was found to be stable in the gap (though the crossing (0/−2) lies only 0.09 eV inside the conduction band).", "At a charge of 0, it has 3 Te at 2.75 to 3.21 Å and 1 Sb at 2.83 Å, and one Te atom has moved 1.2 Å away from it. At a charge of +4, it has 6 Te at 2.99 to 3.06 Å and 2 Bi at 3.59 Å.", "At a charge of −2 it or the atoms near it can rearrange, but the best such structure that was found misses being stable by 0.17 eV where it comes nearest: it has 2 Bi at 2.88 to 3.22 Å, 1 Sb at 3.02 Å and 2 Te at 3.20 to 3.26 Å, and one Bi atom has moved 2.4 Å away from it.", "At a charge of +4 the defect can capture an electron from the conduction-band bottom, which frees 0.38 eV. The atoms then move, by 2.6 amu^½ Å in mass-weighted distance, and give 0.07 eV to phonons, so the emission peaks at 0.31 eV. They relax too little within the cell for the phonons' energy to be told from noise, but by a classical estimate the band is 0.14 eV wide at half its height at 300 K. As it came, that energy is 11 meV, for a Huang–Rhys factor of 6.4, which is only for information. The two states' parabolas cross 0.33 eV up, which is the classical barrier to capture without light. Any error in HSE06's gap passes into these energies. This capture is at the level (+4/+3), 0.26 eV above the valence-band top and 0.38 eV below the conduction-band bottom. That isn't among the levels above, since the state at a charge of +3 misses being stable by 0.17 eV where it comes nearest. In that state, with one unpaired electron, it has 6 Te at 2.98 to 3.13 Å and 2 Bi at 3.57 Å. With so little relaxation the barrier can't be told from noise either. In our tests in GaN, this method's emission peaks were 0.15 to 0.9 eV too low.", "That near the valence-band top, and at so high a charge, (+4/0) may not lie in the gap at all, given the error of the correction for the cell's size. Not every starting structure settled in the search for a distortion that traps a hole at a charge of −2, so a lower state at a charge of −1 may have been missed.", "The level (+4/0) lies inside r²SCAN's own valence band, and would leave the gap if it moved with that edge to HSE06's. Each charge's spin was chosen in PBEsol, at a k-point that splits degenerate levels, so a higher one may be the true one. Only its likeliest places were calculated, so a lower one may have been missed. Only the nearest neighbours are listed, so longer bonds may be left out."]}, "run_times": {"this_property": ["Our DFT code, r²SCAN single point, 2 runs (10 atoms): 9 s (30 k-points) and 19 s (120 k-points) on 4 vCPUs (AMD EPYC).", "Our DFT code, r²SCAN single point with band energies (10 atoms, 72 k-points, bands at 124 k-points): 15 s on 16 vCPUs (AMD EPYC).", "Our DFT code, r²SCAN single point with band energies, 3 runs (10 atoms): from 14 s (70 k-points, bands at 4 k-points) to 20 s (72 k-points, bands at 33 k-points) on 4 vCPUs (AMD EPYC), summing to 49 s.", "Our DFT code, HSE06 single point with band energies (10 atoms, 50 k-points, bands at 7 k-points): 4.8 min on 16 vCPUs (AMD EPYC).", "Our DFT code, r²SCAN DFPT permittivity and Born charges with their ground state (10 atoms, 30 k-points): 2.0 min on 16 vCPUs (AMD EPYC).", "Our DFT code, r²SCAN DFPT Γ-point phonons with their ground state (10 atoms, 30 k-points): 6.3 min on 16 vCPUs (AMD EPYC).", "pydefect, finite-size charge corrections, 54 runs: 2 to 4 s each on 4 vCPUs, summing to 2.7 min.", "Its runs, timed or not, include those on the perfect crystal, and any on an element, but not those behind its hull of competing phases."]}}